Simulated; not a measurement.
{"formula": "Pt3Zn", "space_group": "Pm-3m", "property": "electron–phonon coupling and superconductivity", "method": {"name": "Harmonic phonons and their coupling to the electrons by linear response in r²SCAN, without spin–orbit coupling, and then the isotropic Eliashberg equations, with an assumed μ* of 0.13, the conventional value (arXiv:cond-mat/9604124), which we take at the phonons' root mean square energy", "program": "dft", "known_error": "In our tests on 39 superconductors it gave 0.3 to 5.5 times the measured transition temperature, and typically 1.3 times, on 20 its λ was typically 1.5 times the value inferred from experiment, and a few metals that hardly superconduct, or don't, got transitions of up to 12 K."}, "notes": ["The mesh of phonons stands for a supercell 12 Å wide. The electrons' smearing of 0.4 eV, with which the phonons were calculated, can hide a weak charge-density wave. For the sums over the Fermi surface, the phonons and their coupling were interpolated onto a much denser mesh.", "Spin–orbit coupling is left out, which may matter with Pt.", "Our own script gets the gap at 0 K, which is Δ and not 2Δ, from the isotropic transition by Mitrović's fit, the coherence length from that gap, and the penetration depth from λ and the plasma energy, as means over directions for a crystal without defects."], "caution": "Some of these results are doubtful; see the notes after them.", "values": {"electron_phonon_coupling_lambda": 0.55, "lambda_by_the_element_that_moves": {"Pt": 0.48, "Zn": 0.08}, "three_lowest_branches_share_of_lambda_percent": 42, "most_strongly_coupled_share_of_the_zone_that_gives_half_of_lambda_percent": 45, "superconducting_temperature_K": 1.4, "superconducting_temperature_at_other_mu_star_K": {"0.10": 2.2, "0.16": 0.81}, "superconducting_temperature_anisotropic_K": 1.8, "superconducting_temperature_by_mcmillans_formula_K": 1.5, "superconducting_temperature_by_allen_and_dynes_formula_K": 1.6, "superconducting_gap_meV": 0.21, "gap_spread_percent": 77, "london_penetration_depth_nm": 37, "coherence_length_nm": 330, "sommerfeld_coefficient_with_phonon_enhancement_mJ_per_K2_per_mol_of_formula_units": 14, "states_of_both_spins_at_fermi_level_per_eV_per_atom": 0.94, "plasma_energy_eV": 6.6, "root_mean_square_fermi_speed_1e6_m_per_s": 0.51, "coupling_weighted_logarithmic_mean_phonon_energy_meV": 11, "coupling_weighted_root_mean_square_phonon_energy_meV": 13, "lambda_times_mean_square_phonon_energy_meV2": 91, "phonon_energy_below_which_half_of_lambda_lies_meV": 12, "highest_phonon_energy_meV": 27}, "structure": {"cell": {"a": 3.895}, "sites": [["Pt", "3c", 0, 0.5, 0.5], ["Zn", "1a", 0, 0, 0]], "relaxed_in": "r²SCAN", "starting_structure": "a measured one from the Crystallography Open Database"}, "ground_state": {"method": "r²SCAN", "program": "dft", "energy_above_hull_meV_per_atom": 0, "magnetic_order": "none"}, "notes_on_the_results": {"notes": ["The anisotropic transition temperature is from equations that let the gap vary over the Fermi surface, and follow the density of states away from the Fermi level. At a quarter of that temperature, the middle 90% of the states at the Fermi level have gaps of 0.13 to 0.32 meV, a spread of 77% of their mean.", "With an eighth of the points on the mesh for the Fermi surface, λ comes out 5% lower, and the transition 0.3 K lower. The full mesh's density of states is within 3% of the converged one. The phonons' own mesh wasn't refined. The phonons were calculated directly at none of the wavevectors that would double the primitive cell, so an instability there could be missed."]}, "run_times": {"this_property": ["r²SCAN single point (4 atoms, 128 k-points): 6 s on 4 vCPUs (AMD EPYC).", "r²SCAN relaxation, 2 runs (4 atoms, 4 steps): 9 s (686 k-points) and 10 s (3,456 k-points) on 4 vCPUs (AMD EPYC).", "r²SCAN DFPT electron–phonon coupling with its ground state, Boltzmann resistivity and Eliashberg equations (4 atoms, 9×9×9 k-mesh, 3×3×3 q-mesh, 26×26×26 fine k- and q-mesh): 14 min on 16 vCPUs (AMD EPYC).", "Together these used 3.7 vCPU-hours."]}}